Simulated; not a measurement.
{"formula": "MgPd4Ag", "space_group": "C2/m", "property": "Bader charges", "method": {"name": "r²SCAN, with Bader's analysis of the density", "program": "our DFT code", "known_error": "In our tests on over 100 crystals, our DFT code's and VASP's mean charges of an element differed by 0.01 e in the median, and by about 0.3 e at most, in perchlorates, where our DFT code's match a calculation with all the electrons."}, "notes": ["Sites are numbered by element in the order of the structure's list, and are given only where an element's atoms differ by 0.05 e or more.", "A Bader charge is not an oxidation state: in a salt it's usually smaller, and in an alloy it also counts how the atoms share the space.", "Our own script averages the atoms' charges, and gives any maximum of the density on a bond between two like atoms of a non-metal or metalloid to those atoms.", "Electrons between the atoms, as in an electride, count as an atom's unless the density has a maximum there."], "values": {"mean_charges_e": {"Mg": 1.61, "Pd": -0.38, "Ag": -0.09}, "charges_of_unlike_sites_e": {"Pd1": -0.54, "Pd2": -0.22}, "mean_basin_volumes_Å3": {"Mg": 5.5, "Pd": 17.8, "Ag": 16.9}}, "structure": {"cell": {"a": 7.446, "b": 4.601, "c": 5.494, "beta": 95.63}, "sites": [["Mg", "2a", 0, 0, 0], ["Pd", "4i", 0.3325, 0, 0.8443], ["Pd", "4i", 0.3337, 0, 0.3412], ["Ag", "2c", 0, 0, 0.5]], "relaxed_in": "r²SCAN", "starting_structure": "a calculated one from the Alexandria database"}, "ground_state": {"method": "r²SCAN", "program": "our DFT code", "energy_above_hull_meV_per_atom": 79, "magnetic_order": "none"}, "run_times": {"this_property": ["Our DFT code, r²SCAN single point with Bader charges (6 atoms, 972 k-points): 50 s on 4 vCPUs (Intel Xeon)."]}}